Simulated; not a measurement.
{"formula": "RbTbCdTe3", "space_group": "Cmcm", "property": "band gap under pressure", "method": {"name": "r²SCAN+rVV10, from cells of slightly less and more volume with the shape and atoms relaxed, at 0 K", "program": "our DFT code", "known_error": "In our tests of r²SCAN on nine mostly stiff crystals without moments, the gap's dE/d ln V was on average 1.0 eV from the measured one and its dE/dP 7 meV per GPa, though a soft crystal's error per GPa can be many times that; none of those tests used our PAW files with 4f in the core."}, "notes": ["With 4f held in the core, the band edges are those of the other electrons, and the real crystal may have a 4f level between them.", "The slopes leave out spin–orbit coupling, which can change them.", "The remaining notes are on the crystal's structure and ground state.", "Tb is calculated as trivalent, with its 4f electrons held in the core, so their moment and levels are left out. Its PAW file is pslibrary's, regenerated with an added f projector that was set by agreement with VASP.", "The gap in r²SCAN+rVV10 is typically 20 to 30% too narrow, by our tests.", "With spin–orbit coupling a gap in r²SCAN+rVV10 is usually too narrow, so it needn't be nearer the real one than the gap without.", "The ground state's values with spin–orbit coupling are our DFT code's without it, plus the changes that VASP finds in r²SCAN, since our DFT code can't add it with our PAW files that hold 4f electrons in the core."], "caution": "Some of these results are doubtful; see the notes after them.", "structure": {"cell": {"a": 4.488, "b": 15.999, "c": 11.753}, "sites": [["Rb", "4c", 0, 0.2484, 0.25], ["Tb", "4a", 0, 0, 0], ["Cd", "4c", 0, 0.5389, 0.25], ["Te", "4c", 0, 0.9289, 0.25], ["Te", "8f", 0, 0.3695, 0.5484]], "relaxed_in": "r²SCAN+rVV10", "starting_structure": "a calculated one from the Open Quantum Materials Database"}, "values": {"gap_slope_with_pressure_meV_per_GPa": -103, "gap_slope_with_log_volume_eV": 2.18, "least_direct_gap_slope_with_log_volume_eV": 0.93, "hydrostatic_bulk_modulus_GPa": 21.1}, "ground_state": {"method": "r²SCAN+rVV10", "program": "our DFT code", "energy_above_hull_meV_per_atom": 0, "band_gap_eV": 1.79, "band_gap_with_spin_orbit_eV": 1.55, "magnetic_order_without_4f_moments": "none"}, "notes_on_the_results": {"notes": ["With 2% less and more volume (steps of 0.02 in ln V), and the shape and atoms relaxed, the pressure changes by +0.45 and −0.40 GPa, which is a bulk modulus of 21.1 GPa. Each 1% of volume changes a by 0.19%, b by 0.60% and c by 0.21%.", "The r²SCAN+rVV10 gap changes by −45 meV when squeezed and by +42 meV when stretched, so dE/d ln V is 2.18 eV and dE/dP is −103.3 meV per GPa.", "The least direct gap changes by −19 meV when squeezed and by +18 meV when stretched, so its dE/d ln V is 0.93 eV and its dE/dP is −43.9 meV per GPa.", "A slope of under 1 eV in the volume is within the method's error, so even its sign is unsure.", "The remaining notes are on the crystal's structure and ground state.", "The ground state's band edges weren't searched for again with spin–orbit coupling, so its gap with that may be too wide."]}, "run_times": {"this_property": ["Our DFT code, r²SCAN+rVV10 relaxation in a fixed cell, 6 runs (12 atoms, 120 k-points): from 12 s (1 step) to 27 s (5 steps) on 16 vCPUs (AMD EPYC), summing to 1.9 min.", "Our DFT code, r²SCAN+rVV10 single point with band energies, 3 runs (12 atoms, 24 k-points, bands at 54 k-points): 11 to 14 s each on 16 vCPUs (AMD EPYC), summing to 38 s.", "Together these used 41 vCPU-minutes."]}}